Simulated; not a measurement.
{"formula": "SrCaAs2O7", "space_group": "P-1", "property": "spin–orbit splittings at the band edges", "method": {"name": "r²SCAN with spin–orbit coupling", "program": "dft", "known_error": "In our tests on 11 semiconductors with no atom heavier than tellurium, r²SCAN's split-off energies were typically 5% under the measured ones (in Carrier and Wei, arXiv:cond-mat/0403409), while its gaps are usually too narrow, and its spin splittings have had only one test against measurement (Sakano et al., arXiv:1205.3005)."}, "notes": ["The bands, and so the gap, were made self-consistent with spin–orbit coupling, with no atom moved.", "The crystal has an inversion, which with time reversal keeps every level twofold, so no band's spins are split.", "Coordinates of k are in the reciprocal axes of the conventional cell.", "The remaining notes are on the crystal's structure and ground state.", "The gap in r²SCAN is typically 20 to 30% too narrow, by our tests."], "structure": {"cell": {"a": 5.889, "b": 7.173, "c": 7.551, "alpha": 101.58, "beta": 90.12, "gamma": 98.6}, "sites": [["Sr", "2i", 0.1839, 0.2727, 0.4383], ["Ca", "2i", 0.186, 0.1734, 0.9], ["As", "2i", 0.2939, 0.6725, 0.8793], ["As", "2i", 0.3156, 0.7773, 0.3204], ["O", "2i", 0.0965, 0.82, 0.8732], ["O", "2i", 0.1081, 0.9141, 0.3217], ["O", "2i", 0.212, 0.4489, 0.7672], ["O", "2i", 0.2567, 0.6302, 0.4643], ["O", "2i", 0.292, 0.6241, 0.1018], ["O", "2i", 0.4147, 0.1096, 0.6584], ["O", "2i", 0.4385, 0.2263, 0.1494]], "relaxed_in": "r²SCAN", "starting_structure": "a guess, made by putting other elements into another crystal's structure, and relaxing or resizing it with learned potentials"}, "values": {"r²SCAN_gap_without_the_coupling_eV": 4.49, "r²SCAN_gap_with_the_coupling_eV": 4.49, "valence_top_at": "near k = (−0.44, 0.07, 0.15)", "conduction_bottom_at": "Γ", "valence_spin_splitting_meV": 0, "valence_spin_splitting_coefficient_α_eV_Å": 0, "conduction_spin_splitting_meV": 0, "conduction_spin_splitting_coefficient_α_eV_Å": 0}, "ground_state": {"method": "r²SCAN", "program": "dft", "energy_above_hull_meV_per_atom": 0, "magnetic_order": "none"}, "notes_on_the_results": {"notes": ["Without the coupling, neither edge is a threefold level that lies clear of the other bands, so no split-off energy is given."]}, "run_times": {"this_property": ["r²SCAN+SOC single point with band energies (22 atoms, 36 k-points, with a search for the band edges over many further k-points): 26 s on 16 vCPUs (AMD EPYC)."]}}